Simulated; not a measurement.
{"step": "TiCpCl3* → TiCl3* + (Cp)*", "covered_by": "Cl*, 12 in the cell, or 8.8 a nm²", "abbreviations": {"Cp": "cyclopentadienyl, C5H5"}, "face": "C54-TiSi₂(111)", "about": "Part of a network of reactions for the thermal atomic layer deposition of TiSi2 on itself. The slab was cut from the crystal at rev-vdW-DF2's lattice (a = 4.805, b = 8.267, c = 8.541 Å), and is 6.9 Å thick, with its lowest 42% of atoms held and Si outermost. In rev-vdW-DF2 it had the lowest surface energy of 26 endings of 9 low-index faces that aren't polar, each in its smallest cell, at chemical potentials midway between those of the film's equilibria with its two neighbouring solids. In rev-vdW-DF2's tests of this slab with Cl, CO and an adatom, a finer k-mesh than the energies' moved an energy of adsorption by up to 0.01 eV (1.1%), a wider cell (where the site was the same) by 0.006 eV (0.5%), and more held layers by 0.04 eV (3.5%), where the percentages are of those energies' mean size. The film is taken to be this form of the crystal, though it may grow in another, or be amorphous.", "method": "Plane-wave PAW DFT in our DFT code. rev-vdW-DF2 made the structures and vibrations, from starts that learned potentials proposed, and r²SCAN+rVV10, optB88-vdW and RPBE are single points on those structures. optB88-vdW is close kin to rev-vdW-DF2, so their agreement shows little. RPBE has no dispersion, so it binds large fragments too weakly, to the slab and to each other. A star marks what is adsorbed. Energies are electronic, with no zero-point energy unless they say so. PET-MAD ran with D3 dispersion. The slab is Ti24Si48, with its lowest 30 atoms held, in a cell of 1.36 nm² by 27.5 Å, with a dipole correction. Its k-mesh is 2×2 shifted for structures and 3×3 for energies, which are extrapolated from a Gaussian smearing of 0.2 eV. Each energy had a search for lower electronic states. rev-vdW-DF2's also tested for a magnet, and the other methods have spin only where it found one. In a bond or a structure the slab's atoms are marked (s) and the layer's (l), and z is from the slab's highest atom under the layer alone. Atoms count as bonded within 1.22 times the sum of their covalent radii plus 0.1 Å, and hollows of different stacking aren't told apart. Wavenumbers are with the slab held still, so by the reduced mass the stretch of a bond to one of its atoms is too low, by up to about half where that atom is much the lighter. The layer is held still too, so the stretch of a heavy atom's bond to one of its light atoms can be several times too low. The layer's copies are spectators, and whatever the equation names is added to them. Every structure has that same count, which stay whole on the slab but are arranged anew, and its energy is taken against the layer alone, as its own search arranged it, which needn't be the lowest way. What is added can squeeze the spectators into the rest of a small cell, which can cost more than on a wide face at this coverage. Only a metal atom that is added, bare or in a complex, may bond to spectators, and not if one of its ligands is their like. Any other bond to one counts as another species, and so as another step. Whether such a layer would form, or last at a process's temperature, isn't tested here. Each reactant and product is at its lowest found, in a cell of its own with the whole layer. But TiCpCl3* was sought by landing the free molecule, so a lower form may lie behind a barrier. A path may pass through such a form, and the values still count from the given one.", "the_layer_alone_in_rev-vdW-DF2": {"copies_by_their_bonds": {"Cl to 1 Si and 1 Ti": 5, "Cl to 1 Si": 5, "Cl to 1 Si and 2 Ti": 2}, "it_rebuilds_the_face": "It moves atoms of the slab by up to about 1.8 Å."}, "search": "The learned potential PET-MAD began 64 scans, tried tops in 272 further arrangements of the spectators, and refined the lowest. DFT tried 2 of its lowest paths, and a lower one may exist. Moves between sites, of the spectators too, are taken to be faster than the step.", "known_errors": ["Against 15 barriers of small molecules on Ru, Rh, Ir and NiAl, derived from measurements (three are those of functionals that match molecular beams, one of them RPBE), the mean absolute error was 0.41 eV (46% of the mean size) in rev-vdW-DF2, 0.50 (55%) in r²SCAN+rVV10, 0.35 (39%) in optB88-vdW and 0.16 (18%) in RPBE. On average rev-vdW-DF2 put the 7 from the gas 0.56 eV (77%) too low, the 5 splittings on the surface 0.29 eV (31%) too low and the 3 recombinations 0.28 eV (22%) too high. In rev-vdW-DF2, 29 differences between them of over 0.2 eV (0.87 on average) were 58% off, and 86% had the right sign. So rev-vdW-DF2 missed our pass mark (0.2 eV and 25%, with differences under 50% off and 85% right in sign). RPBE met it. Trends between faces are barely tested. No measured case had a halogen, a precursor or a large ligand, or was on Mo or a silicide.", "In all 26 whole reactions that were checked against tabulated enthalpies (of metal halides, carbonyls and RuO₄), all four methods put the way from the gaseous precursor to the film too far uphill, by a mean 1.6 to 1.9 eV a molecule (47% to 57% of the mean size). Their spread doesn't show this error, and how it's shared among the steps is unknown.", "That check is of clean faces. Among spectators only two values were checked, water's binding among O on Ru and CO's barrier to burning among O on Rh (with 0.44 of a layer, against the measured 0.5), and the mean absolute error was 0.18 eV (20% of the mean size) in rev-vdW-DF2, 0.33 (37%) in r²SCAN+rVV10, 0.18 (21%) in optB88-vdW and 0.27 (30%) in RPBE. These are too few for a pass.", "A lower arrangement may exist. A fragment that is no step's reactant has seldom had such a start.", "Of 161 random states and tops on covered faces, a search twice as long from another seed found one lower by over 0.1 eV for 29 (18%), by 1.12 eV at most, and only a higher one for 25. It found one for 1 of the 2 that had none.", "In 14 random cases with no spin in the narrower cells, VASP's r²SCAN+rVV10 gave the saddles' heights over their two ends within 0.008 eV of this program's on average (1.0% of their mean size), and 0.04 eV at worst."], "outcome": "On the lowest proposed path DFT couldn't converge this step's saddle, so the barrier is only an estimate, which may be too high or too low. The top is no stationary point: DFT relaxed it with its reacting coordinates held where PET-MAD's path was highest, and with springs on any other bond within the adsorbate that was about to part. Its distances from the slab were held too, as a first relaxation slid away from that point or was otherwise unsound. ", "top_above_the_reactants_eV": {"clean": {"rev-vdW-DF2": 0.93, "r²SCAN+rVV10": 1.06, "optB88-vdW": 1.06, "RPBE": 1.73}}, "top_above_the_free_molecule_eV": {"clean": {"rev-vdW-DF2": 0.34, "r²SCAN+rVV10": 0.46, "optB88-vdW": 0.34, "RPBE": 2.1}}, "in_rev-vdW-DF2": {"apart": {"TiCpCl3*": "it lies clear of the slab"}, "at_the_top": {"bonds_to_the_slab_Å": {"Ti1–Si(s)": [2.78, 2.85]}, "own_bonds_Å": {"C2–C4": 1.43, "C4–C6": 1.39, "C6–C8": 1.44, "C2–C10": 1.43, "C8–C10": 1.41, "Ti1–Cl12": 2.21, "Ti1–Cl13": 2.19, "Ti1–Cl14": 2.27}, "bader_charge_e": 0.12, "bader_charges_e": {"Ti1": 1.71, "C2": -0.02, "C4": -0.03, "C6": -0.03, "C8": -0.03, "C10": -0.13, "Cl12": -0.53, "Cl13": -0.5, "Cl14": -0.54}, "work_function_eV": {"the_layer_alone": 5.43, "with_it": 5.27}, "moment_of_the_cell_μB": 0.77, "wavenumbers_cm-1": "123i 29 36 51 56 69 76 78 97 109 113 126 142 147 185 327 427 457 507 519 548 688 730 775 781 837 879 933 976 1002 1032 1120 1194 1255 1271 1382 1455 3122 3124 3136 3143 3151", "to_the_nearest_spectators_Å": ["Cl12–Cl(l) 3.17", "Cl13–Cl(l) 3.20", "Cl13–Cl(l) 3.25"]}}, "notes": ["In RPBE the reactant lies above the free molecule at this structure, so barriers and rates from that state mean little there."], "notes_on_the_results": {"doubts": ["TiCpCl3*, with the layer, moves an atom of the slab by about 1.9 Å, so it doesn't simply lie on the face as that was cut.", "The top, with the layer, moves an atom of the slab by about 2.35 Å, so it doesn't simply lie on the face as that was cut."]}, "run_times": ["a search for a fragment's layers with the learned potential PET-MAD (96 atoms): 2,036 s on 16 vCPUs (AMD EPYC).", "anneals by molecular dynamics, and relaxations with a learned potential, and not DFT (84 atoms): 110 s on one shared H100.", "relaxations with a learned potential, and not DFT (84 atoms): 1 s on one shared H100.", "rev-vdW-DF2 relaxation of a slab in our DFT code, 5 runs (84 atoms): 70 to 128 s each on 16 vCPUs (AMD EPYC).", "rev-vdW-DF2 single point on a slab in our DFT code, with a search for lower electronic states, 4 runs (84 to 98 atoms): 32 to 572 s each on 16 vCPUs (AMD EPYC).", "a search for a fragment's poses with the learned potential PET-MAD (86 atoms): 881 s on 16 vCPUs (AMD EPYC).", "a search for a step's saddles with the learned potential PET-MAD, 2 runs (86 to 98 atoms): 2,396 to 5,367 s each on 16 vCPUs (AMD EPYC).", "a search for a fragment's poses among spectators with the learned potential PET-MAD (98 atoms): 827 s on 16 vCPUs (AMD EPYC).", "rev-vdW-DF2 search for a saddle and its ends in our DFT code, with the learned potential PET-MAD choosing the steps, 2 runs (98 atoms): 4,229 to 11,324 s each on 16 vCPUs (AMD EPYC).", "r²SCAN+rVV10 single point on a slab in our DFT code, with a search for lower electronic states, 2 runs (84 to 98 atoms): 217 to 718 s each on 16 vCPUs (AMD EPYC).", "optB88-vdW single point on a slab in our DFT code, with a search for lower electronic states, 2 runs (84 to 98 atoms): 69 to 399 s each on 16 vCPUs (AMD EPYC).", "RPBE single point on a slab in our DFT code, with a search for lower electronic states, 2 runs (84 to 98 atoms): 43 to 355 s each on 16 vCPUs (AMD EPYC).", "rev-vdW-DF2 relaxation of a held top in our DFT code, with the learned potential PET-MAD choosing the steps (98 atoms): 166 s on 16 vCPUs (AMD EPYC).", "rev-vdW-DF2 force constants of an adsorbate by finite differences in our DFT code, 3 runs (98 atoms): 615 to 888 s each on 16 vCPUs (AMD EPYC)."]}